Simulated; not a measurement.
{"formula": "NiCrCl6", "space_group": "P-31m", "property": "optical response and colour of a metal", "method": {"name": "r²SCAN+U+rVV10 (U = 2.4 eV on Ni and 1 eV on Cr)", "program": "dft", "known_error": "In our tests on 21 metals, its reflectance near 633 nm missed the measured one by 4 percentage points in the median, but by 19 to 28 in copper, TiN and AuAl₂, and in an earlier test by 38 in VN."}, "notes": ["The spectrum is that of independent particles, without local fields or spin–orbit coupling. The free electrons' damping isn't calculated, but taken as 0.1 eV. The transitions between bands are smeared by 0.1 eV, and their lifetimes, which would smooth peaks and dips, are left out.", "A reflectance is a flat surface's at normal incidence, and the colour is that of its mirror reflection in daylight. They and ε are means over polarisations. The film is free-standing and has that mean ε, and the sunlight is AM1.5G. The sphere is far smaller than the wavelength, and a value for a range is a mean over photon energy.", "The lowest plasmon is taken as the first energy at which ε₁ rises through zero with an ε₂ under 2, or under 5 if that zero is sharp. The strongest peak of energy loss can lie far higher.", "The remaining notes are on the crystal's structure and ground state.", "r²SCAN+U+rVV10 can choose the wrong magnetic order, or give one to a crystal that really has none."], "caution": "The crystal's structure or ground state is in some doubt; see the notes after the results.", "values": {"unscreened_plasma_energy_of_free_electrons_eV": 1.43, "least_unscreened_plasma_energy_over_polarisations_eV": 1.19, "polarisation_of_plasmon_and_onset": "along c", "lowest_plasmon_eV": 0.96, "interband_onset_eV": null, "width_of_clear_window_above_plasmon_eV": 0.0, "reflectance_percent": {"450 nm": 15, "550 nm": 11, "633 nm": 10, "650 nm": 10}, "permittivity_at_633_nm": {"ε1": 3.5, "ε2": 0.62}, "interband_ε2": {"0.5 eV": 4.2, "0.75 eV": 2.6, "1 eV": 1.7, "1.25 eV": 0.72, "1.5 eV": 1.2, "2 eV": 0.57, "3 eV": 1.3, "5 eV": 5.3}, "colour_CIELAB": {"L*": 40, "a*": 0, "b*": -9, "C*": 9}, "sunlight_absorbed_by_an_opaque_piece_percent": 86, "daylight_through_a_10_nm_film_percent": 92, "width_of_hyperbolic_range_eV": 0.0, "absorption_of_a_small_sphere_in_water_um2_per_um3": {"400 to 700 nm": 2.8, "700 to 1350 nm": 5.3}, "mean_interband_ε2_from_800_to_2500_nm": 1.9}, "structure": {"cell": {"a": 5.965, "c": 5.782}, "sites": [["Ni", "1a", 0, 0, 0], ["Cr", "1b", 0, 0, 0.5], ["Cl", "6k", 0.307, 0, 0.2514]], "relaxed_in": "r²SCAN+U+rVV10 (U = 2.4 eV on Ni and 1 eV on Cr)", "starting_structure": "a calculated one from the Alexandria database"}, "ground_state": {"method": "r²SCAN+U+rVV10", "program": "dft", "energy_above_hull_meV_per_atom": 123, "magnetic_order": "ferromagnetic", "kind_of_order_is_decided_in_this_method": false}, "notes_on_the_results": {"notes": ["The free electrons' plasma energy is 1.43 eV (1.2 across c and 1.8 along c). The plasmon is given for light polarised along c, where the crystal conducts best. With the transitions between bands, the lowest plasmon lies at 0.96 eV, where that polarisation's ε₁ rises through zero and ε₂, with the free electrons' part, is 1.4. By axis, the lowest plasmons are: none under 8 eV (a zero at 0.74 eV is too damped) across c and 0.96 eV along c.", "Up to 8 eV, the mean ε₂ of the transitions between bands has local peaks of 1.2 at 1.4 eV, 3.7 at 3.6 eV, 5.5 at 5.1 eV and 2.3 at 6.2 eV. For light polarised along c, the ε₂ of the transitions between bands is already over 1 at 0.3 eV, the lowest energy that is looked at, so no onset is given. But it falls under 1 higher up. Counting only energies below 5 eV, it stays there longest from 2.42 eV, and that stretch ends at 2.87 eV. It is over 1 at the plasmon, so no clear window, in which it would stay under 1, opens there.", "Between 0.5 and 5 eV, a small sphere of it in water absorbs with its most prominent peak at 0.74 eV, where its cross-section for each volume is 17 μm² per μm³ and ε is −3.1 + 2.7i for the polarisation that absorbs most. By 5 eV that cross-section has risen further, to 34. The sphere's plasmon needs ε₁ near −3.5 and a small ε₂.", "From 5.29 eV to 5.59 eV, ε₁ is negative for one polarisation and positive for another, and that is the widest of several such stretches. But to count as hyperbolic it has to be larger in size than ε₂ in both, and no such range is 0.05 eV wide. Within that stretch it comes nearest at 5.49 eV, where ε is 0.90 + 2.5i across c and −1.1 + 3.0i along c.", "These are the figures of the magnetic order that is given, and can change much with that order. The plasma energy and colour can be far off if the moments are false. Local fields would change ε most for light polarised perpendicular to its chains.", "The remaining notes are on the crystal's structure and ground state.", "The magnetic order is undecided, since the lowest states are too close to rank with confidence.", "The Ni ions lie on a symmetry axis and, by a rough count from the net moment, may have their d level partly filled. Uniform strains that split it led to no clearly lower state, but no run started from a Jahn–Teller distortion that alternates from ion to ion. So r²SCAN+U+rVV10 could have missed a gap that needs such a distortion, or an order of the orbitals or charges.", "The crystal comes out as a metal with its U, which suits insulators: a U favours moments, and an order of charges or orbitals that would open a gap can be missed."]}, "run_times": {"this_property": ["r²SCAN+U+rVV10 single point with independent-particle optics (8 atoms, 768 k-points, 101 bands, k·p interpolation between the k-points, spin-polarised): 49 s on 16 vCPUs (Intel Xeon)."]}}